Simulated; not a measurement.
{"formula": "Ca2NiO3Br", "space_group": "P4/nmm", "property": "relaxed structure and formation energy", "method": {"name": "r²SCAN+U+rVV10 (U = 2.4 eV on Ni)", "program": "dft", "known_error": "On oxides and halides with a U in our tests, it missed measured formation enthalpies by 0.03 eV per atom and volumes by 2% on average. Its competing phases and elements may have used any of our builds. Put on one zero, their energies agreed within 0.13 meV per atom in nine of ten, but about one magnetic run in fifty ended in another state."}, "notes": ["A learned potential took the relaxation's first steps, and DFT finished it. No distortion of lower symmetry was looked for, except any that an order of spins or orbitals brings, so the crystal may be unstable against one.", "The hull is built from a list of measured and predicted phases of these elements, in the same method. Most of those were relaxed by a learned potential and then loosely by DFT, which in a few left the potential's cell as it was.", "The energies of the metals with a U, and of O₂, F₂ and Cl₂, each have a shift that is fitted to measured formation enthalpies.", "The states at the Fermi level are averaged over about 0.1 eV.", "A label such as Ca1 counts that element's sites, in the structure's order.", "Our list of phases has no other structure of this formula, so none was compared.", "r²SCAN+U+rVV10 can choose the wrong magnetic order, or give one to a crystal that really has none."], "caution": "Some of these results are doubtful; see the notes after them.", "values": {"formation_energy_eV_per_atom": -2.254, "energy_above_hull_meV_per_atom": 41, "band_gap_eV": 0.0, "states_at_fermi_level_per_eV_per_atom": 0.15, "unenhanced_sommerfeld_coefficient_mJ_per_K2_per_mol_of_atoms": 0.36, "density_g_per_cm3": 4.29, "volume_Å3_per_atom": 14.75, "magnetic_order": "ferromagnetic", "kind_of_order_is_decided_in_this_method": false, "net_moment_μB_per_formula_unit": 1.0, "dimensions_of_bonding": 2, "is_polar": false, "nearest_neighbours_Å": {"Ni–O": 1.88, "Ca–O": 2.23, "Ca–Br": 2.99}, "neighbours": {"Ca1": "9 O (1 at 2.23, 4 at 2.63 and 4 at 2.66 Å)", "Ca2": "4 O at 2.38 Å and 4 Br at 2.99 Å [CaO₄Br₄ square antiprism]", "Ni": "5 O (4 at 1.88 and 1 at 1.90 Å), 8 Ca (4 at 3.08 and 4 at 3.16 Å) and 1 Br at 3.14 Å", "O1": "1 Ni at 1.90 Å and 5 Ca (1 at 2.23 and 4 at 2.66 Å)", "O2": "2 Ni at 1.88 Å (164° apart) and 4 Ca (2 at 2.38 and 2 at 2.63 Å)", "Br": "4 Ca at 2.99 Å and 1 Ni at 3.14 Å"}, "shortest_distances_of_other_pairs_Å": {"Ca–Ca": 3.33, "Ni–Ni": 3.73}, "lowest_mixture_of_other_formulas": [{"formula": "Ca3Ni2O6", "space_group": "R-3c", "share_of_atoms": 0.707, "formation_energy_eV_per_atom": -2.293, "structure_is_by_analogy": true}, {"formula": "Ca4OBr6", "space_group": "P6_3mc", "share_of_atoms": 0.236, "formation_energy_eV_per_atom": -2.496, "structure_is_by_analogy": true}, {"formula": "NiO", "space_group": "Fm-3m", "share_of_atoms": 0.029, "formation_energy_eV_per_atom": -1.23, "structure_is_from": "the Materials Project"}, {"formula": "CaOBr2", "space_group": "Cm", "share_of_atoms": 0.029, "formation_energy_eV_per_atom": -1.74, "structure_is_from": "OQMD"}], "energy_above_that_mixture_meV_per_atom": 41}, "structure": {"origin_choice": 2, "cell": {"a": 3.731, "c": 14.834}, "sites": [["Ca", "2c", 0.25, 0.25, 0.0857], ["Ca", "2c", 0.25, 0.25, 0.3099], ["Ni", "2c", 0.25, 0.25, 0.8072], ["O", "2c", 0.25, 0.25, 0.9354], ["O", "4f", 0.75, 0.25, 0.2106], ["Br", "2c", 0.25, 0.25, 0.5953]], "relaxed_in": "r²SCAN+U+rVV10 (U = 2.4 eV on Ni)", "before_relaxation": {"source": "a calculated one, made by putting other elements into a structure from the Materials Project or the Crystallography Open Database and relaxing it with the learned potential PET-OMat", "space_group": "P4/nmm", "origin_choice": 2, "cell": {"a": 3.781, "c": 15.91}, "sites": [["Ca", "2c", 0.25, 0.25, 0.0796], ["Ca", "2c", 0.25, 0.25, 0.2946], ["Ni", "2c", 0.25, 0.25, 0.8172], ["O", "2c", 0.25, 0.25, 0.9391], ["O", "4f", 0.75, 0.25, 0.2019], ["Br", "2c", 0.25, 0.25, 0.6143]]}}, "notes_on_the_results": {"notes": ["Through its 9 O, Ca1 shares faces with 5 Ca and 4 Ni, edges with 4 Ca, and corners with 8 Ca and 1 Ni. Through its 4 O and 4 Br, Ca2 shares faces with 5 Ca and 4 Ni, and corners with 8 Ca. Through its 5 O and 1 Br, Ni shares faces with 8 Ca, and corners with 1 Ca and 4 Ni (Ni–O–Ni 164°).", "The strongest bonds, judged by their lengths, form layers, and the shortest contact between those is Br–Br at 3.87 Å.", "The formation energy is relative to fcc Ca, Ni's fitted energy, O₂'s fitted energy and solid Br₂.", "The magnetic order is undecided, since the lowest states are too close to rank with confidence.", "The Ni ions lie on a symmetry axis and, by a rough count from the net moment, may have their d level partly filled, and no run started from a Jahn–Teller distortion that alternates from ion to ion. So r²SCAN+U+rVV10 could have missed a gap that needs such a distortion, or an order of the orbitals or charges.", "Occupations of the d shells' natural orbitals, out of 1 for each spin, with U = 2.4 eV on Ni: Ni, majority 1.00, 0.98 × 2, 0.94, 0.75 and minority 1.00, 0.99 × 2, 0.28, 0.27.", "The electrons with a U may settle in several states, and this is the lowest that a search found in this cell.", "It has no gap, as the valence and conduction bands overlap, by at least 0.42 eV.", "The crystal comes out as a metal with its U, which suits insulators: a U favours moments, and an order of charges or orbitals that would open a gap can be missed."]}, "run_times": {"relaxation_and_ground_state": ["The learned potential PET-OMat, first guess at the structure, which DFT may not use (14 atoms): 9 s on 4 vCPUs (AMD EPYC).", "r²SCAN+U+rVV10 single point, 11 runs (14 atoms): from 9 s (36 k-points, spin-polarised) to 46 s (144 k-points, spin-polarised, light settings) on 4 vCPUs, summing to 4.0 min.", "r²SCAN+U+rVV10 single point, 17 runs (spin-polarised, light settings): from 10 s (14 atoms, 200 k-points) to 53 s (56 atoms, 72 k-points) on 16 vCPUs (Intel Xeon), summing to 5.9 min.", "r²SCAN+U+rVV10 search for the lowest filling of the orbitals, 3 runs (14 atoms, 16 k-points, spin-polarised, light settings): 14 to 47 s each on 4 vCPUs (Intel Xeon), summing to 89 s.", "r²SCAN+U+rVV10 relaxation, 3 runs (spin-polarised): from 25 s (14 atoms, 196 k-points, 8 steps) to 77 s (28 atoms, 242 k-points, 5 steps) on 16 vCPUs, summing to 2.2 min.", "r²SCAN+U+rVV10 single point with band energies, 3 runs (14 atoms, 484 k-points, spin-polarised): from 15 s (bands at 10 k-points) to 31 s (bands at 123 k-points) on 16 vCPUs, summing to 69 s.", "r²SCAN+U+rVV10 single point with band energies, 2 runs (14 atoms, 484 k-points, spin-polarised): 63 s (bands at 3 k-points) and 76 s (bands at 21 k-points) on 4 vCPUs (Intel Xeon).", "Together these used 3.0 vCPU-hours."]}}